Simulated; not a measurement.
{"formula": "Pd8In2Se", "space_group": "P4/mmm", "property": "phonon spectrum", "method": {"name": "harmonic phonons by finite displacements in r²SCAN", "program": "The DFT code for the forces and phonopy 4.13 for the interpolation, with our own scripts for the force constants and sums", "known_error": "In our tests on crystals that r²SCAN makes metals without moments, the entropy at 298 K was typically 2% from the measured one and at worst 13% too low (13 crystals), the highest optical frequency at Γ, without any longitudinal shift, typically 4% and at worst 14% (14), and the zone's boundary wasn't tested."}, "notes": ["The force constants are from frozen waves at 7 distinct wavevectors, on a superlattice that is at least 11 Å across.", "The electrons are smeared by 0.15 eV, which weakens any anomaly that comes from the Fermi surface.", "The sums over the modes are given whether or not the crystal survives to each temperature, and leave out anharmonicity, thermal expansion and the electrons' part.", "The k-points can move a metal's low modes far: in our tests a denser mesh raised one by half in one metal, and made a large imaginary one real in another.", "An instability that the Fermi surface causes between the calculated wavevectors could be missed, as could a weak one to a uniform strain.", "The Debye temperature is that of a Debye spectrum with the same mean frequency, and can lie far from the usual one, which rests on the sound waves.", "The dispersion's lines are in the reciprocal axes of the conventional cell, and run from Γ up to the wave that doubles the primitive cell. A point with * is interpolated, which is least sure for the lowest branches, and can make a real mode imaginary."], "structure": {"cell": {"a": 4.031, "c": 11.032}, "sites": [["Pd", "2e", 0, 0.5, 0.5], ["Pd", "2g", 0, 0, 0.3204], ["Pd", "4i", 0, 0.5, 0.1414], ["In", "2h", 0.5, 0.5, 0.3232], ["Se", "1a", 0, 0, 0]], "relaxed_in": "r²SCAN", "starting_structure": "a calculated one from the Materials Project"}, "values": {"has_imaginary_modes": false, "highest_frequency_cm-1": 229, "optical_frequencies_at_gamma_cm-1": [60, 60, 74, 74, 105, 110, 111, 111, 111, 111, 117, 121, 130, 130, 132, 132, 138, 139, 139, 143, 143, 172, 183, 183, 186, 186, 193, 202, 205, 205], "frequencies_at_zone_boundary_cm-1": {"Z": [31, 31, 41, 41, 58, 65, 86, 86, 101, 101, 111, 120, 123, 123, 127, 127, 127, 130, 130, 132, 138, 139, 151, 151, 170, 174, 174, 193, 195, 195, 202, 202, 204], "A": [56, 60, 70, 70, 74, 88, 88, 89, 90, 90, 99, 104, 104, 105, 106, 110, 112, 112, 113, 128, 141, 158, 167, 174, 174, 185, 185, 190, 197, 199, 199, 200, 229], "M": [56, 61, 74, 78, 78, 82, 82, 89, 89, 89, 94, 94, 100, 105, 110, 110, 113, 120, 120, 120, 146, 159, 166, 170, 170, 184, 192, 192, 196, 196, 197, 205, 227], "X": [68, 76, 77, 80, 89, 90, 90, 94, 95, 101, 111, 115, 116, 118, 118, 120, 121, 137, 147, 149, 154, 155, 157, 160, 160, 166, 167, 173, 175, 179, 189, 193, 202], "R": [71, 78, 80, 82, 88, 90, 92, 94, 95, 100, 101, 106, 106, 118, 123, 129, 130, 138, 148, 149, 151, 152, 154, 154, 165, 168, 170, 174, 174, 179, 190, 191, 203]}, "dispersion_cm-1": {"(ζ, 0, 0)": {"ζ = 0": [0, 0, 0, 60, 60, 74, 74, 105, 110, 111, 111, 111, 111, 117, 121, 130, 130, 132, 132, 138, 139, 139, 143, 143, 172, 183, 183, 186, 186, 193, 202, 205, 205], "ζ = 1/4*": [44, 48, 61, 62, 77, 81, 87, 100, 105, 106, 112, 112, 118, 119, 121, 127, 131, 132, 136, 136, 139, 140, 158, 160, 170, 170, 177, 178, 183, 187, 199, 200, 204], "ζ = 1/2": [68, 76, 77, 80, 89, 90, 90, 94, 95, 101, 111, 115, 116, 118, 118, 120, 121, 137, 147, 149, 154, 155, 157, 160, 160, 166, 167, 173, 175, 179, 189, 193, 202]}, "(ζ, ζ, 0)": {"ζ = 0": [0, 0, 0, 60, 60, 74, 74, 105, 110, 111, 111, 111, 111, 117, 121, 130, 130, 132, 132, 138, 139, 139, 143, 143, 172, 183, 183, 186, 186, 193, 202, 205, 205], "ζ = 1/4*": [48, 61, 63, 68, 70, 77, 93, 96, 103, 106, 113, 116, 116, 117, 120, 121, 128, 133, 134, 136, 140, 151, 155, 162, 166, 178, 178, 181, 181, 187, 189, 208, 213], "ζ = 1/2": [56, 61, 74, 78, 78, 82, 82, 89, 89, 89, 94, 94, 100, 105, 110, 110, 113, 120, 120, 120, 146, 159, 166, 170, 170, 184, 192, 192, 196, 196, 197, 205, 227]}, "(0, 0, ζ)": {"ζ = 0": [0, 0, 0, 60, 60, 74, 74, 105, 110, 111, 111, 111, 111, 117, 121, 130, 130, 132, 132, 138, 139, 139, 143, 143, 172, 183, 183, 186, 186, 193, 202, 205, 205], "ζ = 1/4*": [18, 18, 32, 52, 52, 80, 80, 88, 105, 105, 110, 118, 118, 121, 124, 130, 130, 132, 133, 133, 135, 138, 148, 148, 171, 178, 178, 191, 191, 193, 203, 204, 204], "ζ = 1/2": [31, 31, 41, 41, 58, 65, 86, 86, 101, 101, 111, 120, 123, 123, 127, 127, 127, 130, 130, 132, 138, 139, 151, 151, 170, 174, 174, 193, 195, 195, 202, 202, 204]}}, "density_of_states": {"bin_width_cm-1": 20, "percent_of_modes": [0, 1, 3, 10, 12, 18, 14, 11, 12, 12, 5, 0]}, "mean_frequency_cm-1": 130, "mean_frequency_by_element_cm-1": {"Pd": 128, "In": 125, "Se": 160}, "debye_temperature_of_the_mean_frequency_K": 250, "widest_gap_cm-1": 0, "zero_point_energy_meV_per_atom": 24.2, "vibrational_free_energy_meV_per_atom": {"50 K": 24, "100 K": 19, "200 K": -5, "298 K": -40, "600 K": -190, "1000 K": -450}, "vibrational_entropy_J_per_K_mol_atoms": {"50 K": 4.6, "100 K": 14.6, "200 K": 29.2, "298 K": 38.7, "600 K": 55.8, "1000 K": 68.4}, "isochoric_heat_capacity_J_per_K_mol_atoms": {"50 K": 9.7, "100 K": 18.6, "200 K": 23.0, "298 K": 24.1, "600 K": 24.7, "1000 K": 24.9}, "isochoric_specific_heat_at_298_K_J_per_g_K": 0.228, "mean_on_site_force_constant_N_per_m": {"Pd": 114, "In": 115, "Se": 130}, "rms_displacement_along_one_axis_at_298_K_Å": {"Pd": 0.084, "In": 0.081, "Se": 0.08}, "rms_displacement_along_one_axis_at_0_K_Å": {"Pd": 0.038, "In": 0.037, "Se": 0.039}, "rms_displacement_by_axis_at_298_K_Å": {"Pd": {"c": 0.085, "perpendicular to c": 0.084}, "In": {"c": 0.08, "perpendicular to c": 0.081}, "Se": {"c": 0.077, "perpendicular to c": 0.081}}}, "ground_state": {"method": "r²SCAN", "program": "dft", "energy_above_hull_meV_per_atom": 0, "magnetic_order": "none"}, "notes_on_the_results": {"notes": ["The zone's boundary is listed only where a wave doubles the cell. The softest mode there has 73% of its kinetic energy on Pd and 27% on In, and moves the atoms mostly perpendicular to c.", "The spectrum has no gap wider than 6 cm⁻¹."]}, "run_times": {"this_property": ["r²SCAN single point (11 atoms, 576 k-points): 26 s on 4 vCPUs (AMD EPYC).", "r²SCAN single point, 43 runs: from 35 s (11 atoms, 576 k-points) to 4.5 min (44 atoms, 144 k-points) on 16 vCPUs (AMD EPYC), summing to 83 min.", "phonopy, phonon spectrum and thermal properties from given force constants (11 atoms): 1 s on 4 vCPUs (Intel Xeon).", "phonopy, phonon density of states from given force constants (11 atoms): 1 s on 4 vCPUs (Intel Xeon).", "phonopy, phonon dispersion from given force constants (11 atoms): 1 s on 4 vCPUs (Intel Xeon).", "Together these used 22 vCPU-hours."]}}